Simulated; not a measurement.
{"formula": "TlCd3Cl7", "space_group": "C2/m", "property": "spin–orbit splittings at the band edges", "method": {"name": "r²SCAN with spin–orbit coupling", "program": "dft", "known_error": "In our tests on 11 semiconductors with no atom heavier than tellurium, r²SCAN's split-off energies were typically 5% under the measured ones (in Carrier and Wei, arXiv:cond-mat/0403409), while its gaps are usually too narrow, and its spin splittings have had only one test against measurement (Sakano et al., arXiv:1205.3005)."}, "notes": ["The bands, and so the gap, were made self-consistent with spin–orbit coupling, with no atom moved.", "The crystal has an inversion, which with time reversal keeps every level twofold, so no band's spins are split.", "Coordinates of k are in the reciprocal axes of the conventional cell.", "The remaining notes are on the crystal's structure and ground state.", "Without spin–orbit coupling, the gap in r²SCAN+rVV10 of a halide of Tl or Pb is typically about 10% too narrow."], "caution": "The crystal's structure or ground state is in some doubt; see the notes after the results.", "values": {"r²SCAN_gap_without_the_coupling_eV": 3.21, "r²SCAN_gap_with_the_coupling_eV": 3.2, "valence_top_at": "zone-boundary point k = (0, 0, 0.5)", "conduction_bottom_at": "Γ", "valence_spin_splitting_meV": 0, "valence_spin_splitting_coefficient_α_eV_Å": 0, "conduction_spin_splitting_meV": 0, "conduction_spin_splitting_coefficient_α_eV_Å": 0}, "structure": {"cell": {"a": 8.885, "b": 9.518, "c": 6.507, "beta": 102.31}, "sites": [["Tl", "2a", 0, 0, 0], ["Cd", "2b", 0, 0.5, 0], ["Cd", "4h", 0, 0.279, 0.5], ["Cl", "2c", 0, 0, 0.5], ["Cl", "4i", 0.3456, 0, 0.2926], ["Cl", "8j", 0.1623, 0.2987, 0.2232]], "relaxed_in": "r²SCAN+rVV10", "starting_structure": "a calculated one from the Alexandria database"}, "ground_state": {"method": "r²SCAN+rVV10", "program": "dft", "energy_above_hull_meV_per_atom": 60, "magnetic_order": "none"}, "notes_on_the_results": {"notes": ["Without the coupling, neither edge is a threefold level that lies clear of the other bands, so no split-off energy is given.", "The remaining notes are on the crystal's structure and ground state.", "The crystal's relaxation moved far from the starting structure.", "The crystal's strongest bonds, judged by their lengths, formed layers before its relaxation, and now form a three-dimensional network."]}, "run_times": {"this_property": ["r²SCAN single point, 2 runs (11 atoms): 12 s (40 k-points) and 28 s (147 k-points) on 4 vCPUs (Intel Xeon).", "r²SCAN single point with band energies (11 atoms, 40 k-points, bands at 107 k-points): 9 s on 16 vCPUs (Intel Xeon).", "r²SCAN single point with band energies (11 atoms, 40 k-points, bands at 35 k-points): 22 s on 4 vCPUs (Intel Xeon).", "r²SCAN+SOC single point with band energies (11 atoms, 40 k-points, with a search for the band edges over many further k-points): 20 s on 16 vCPUs (Intel Xeon).", "Together these used 12 vCPU-minutes."]}}